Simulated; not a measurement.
{"formula": "CaZnSn", "space_group": "P6_3/mmc", "property": "orbital make-up of the electronic states", "method": {"name": "r²SCAN, with Löwdin's projections of the states", "program": "our DFT code", "known_error": "In our tests on 61 crystals, our DFT code and VASP agreed within 0.05 eV on a centre and 1 point on a share nine times in ten, but another choice of orbitals often changes a share by 10 to 60% of itself, and typically moves a centre by 0.1 eV, or by 0.3 for an early metal's d and 0.7 for a metal's p."}, "notes": ["Our DFT code projects the states on free atoms' orbitals, made orthogonal by Löwdin's method, and our own script averages over energy, so counts and shares are approximate.", "A shell's centre is the mean energy of the middle 80% of its filled states, over all its element's atoms, and its marks are the means around their 10% and 90% points. Its count includes its share of the bonds, so a formally empty shell has one too.", "In our tests against measurement (in arXiv:1505.05245 and arXiv:2007.11150), r²SCAN put the d states of Zn and Cd 1.6 to 3.2 eV too high.", "Energies are from the Fermi level, and states are counted down to −17 eV. A shell may have gaps between its marks, so its centre is a mean and needn't be a level. Weight in a distant band can pull a mark far out, and the centre too.", "Densities of states are of both spins, and are converged to about 5%, except beside narrow peaks and in dips. Those at the Fermi level are averaged over about 0.1 eV, so beside a steep edge they take in its tail.", "The rest of the states lies in shells that aren't named, such as most elements' outer s, or in no orbital, as between the atoms. Most metals' empty p shells aren't projected on, so their neighbours' counts and shares take in part of that weight.", "The empty d shell of Ca is projected on for the shares, and not for the counts.", "The d shell of Ca is wide enough to take in part of the neighbours' states, so its weight at the Fermi level can be too high.", "These states are calculated without spin–orbit coupling, which would split Sn 5p.", "The remaining notes are on the crystal's structure and ground state.", "A real form can lie above another if it is made at high pressure or temperature. DFT can also misrank two forms, as r²SCAN puts rutile above anatase, and hcp Co above bcc."], "caution": "The crystal's structure or ground state is in some doubt; see the notes after the results.", "values": {"filled_shells": {"Zn 3d": {"electrons_per_atom": 10.0, "centre_eV": -8.01, "lower_mark_eV": -8.3, "upper_mark_eV": -7.7}, "Sn 5s": {"electrons_per_atom": 1.7, "centre_eV": -7.91, "lower_mark_eV": -9.3, "upper_mark_eV": -4.1}, "Sn 5p": {"electrons_per_atom": 4.3, "centre_eV": -2.45, "lower_mark_eV": -5.3, "upper_mark_eV": -0.9}}, "states_at_the_fermi_level_per_eV_per_atom": 0.094, "mean_states_per_eV_per_atom_in_ranges_from_the_fermi_level": {"−1.5 to 0 eV": 0.33, "−0.3 to 0 eV": 0.04, "0 to 0.3 eV": 0.35, "0 to 1.5 eV": 0.43}, "shares_at_the_fermi_level_percent": {"Ca 3d": 48, "Sn 5p": 20, "Sn 5s": 2, "Zn 3d": 1, "the rest": 30}, "states_at_the_fermi_level_per_eV_per_atom_of_its_element": {"Ca 3d": 0.13, "Zn 3d": 0.002, "Sn 5s": 0.005, "Sn 5p": 0.056}}, "structure": {"cell": {"a": 4.538, "c": 8.436}, "sites": [["Ca", "2a", 0, 0, 0], ["Zn", "2c", "1/3", "2/3", 0.25], ["Sn", "2d", "1/3", "2/3", 0.75]], "relaxed_in": "r²SCAN", "starting_structure": "a calculated one from the Materials Project"}, "ground_state": {"method": "r²SCAN", "program": "our DFT code", "energy_above_hull_meV_per_atom": 24, "magnetic_order": "none"}, "notes_on_the_results": {"notes": ["Within 1.5 eV of the Fermi level the density of states, per eV and atom and averaged over about 0.1 eV, is highest (0.72) at −1.10 eV. Within 1.5 eV of the Fermi level it is lowest (0.036) at −0.15 eV.", "The remaining notes are on the crystal's structure and ground state.", "The crystal lies 24 meV per atom above another structure of this formula, a measured one (COD 1527393) in space group P6_3mc."]}, "run_times": {"this_property": ["Our DFT code, r²SCAN single point with density of states, 2 runs (6 atoms, 405 k-points, 2,312-point k-mesh for the density of states): 20 to 70 s each on 4 vCPUs.", "Of these, the runs added for the analysis of the shells (methods run: r²SCAN) used 4.7 vCPU-minutes.", "Of these, the runs added for the analysis of the Fermi level (methods run: r²SCAN) used 80 vCPU-seconds.", "A calculation may also rest on runs that weren't added for it."]}}